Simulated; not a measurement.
{"formula": "Ce2Br2Cl3", "space_group": "C2/m", "property": "electric field gradients and quadrupole couplings", "method": {"name": "r²SCAN+U (U = 1 eV on Ce)", "program": "dft", "known_error": "In our tests on 74 crystals, none a known magnet or with a U, 83 quadrupole couplings lay typically 10% from the measured ones, but small ones can be far off, and in four salts with nearly degenerate d orbitals Fe's Mössbauer splittings were mostly 1.6 to 3 times too large."}, "notes": ["The gradients are for atoms at rest. Vzz is the tensor's principal value of largest size. A coupling is the size of eQVzz/h, for the isotope's tabulated quadrupole moment Q (Stone, IAEA, INDC(NDS)-0833, 2021). A site's number counts its element's sites in the structure's order.", "Spin–orbit coupling is left out, which can move the gradients at and beside Ce. In our tests it moved some heavy elements' by next to nothing, and Bi's in Bi₂Se₃ by over half.", "The gradients are those of the magnetic state, whose order, uneven filling of the orbitals or slight distortion can give a site a gradient or an asymmetry that the structure's symmetry forbids. Where it makes a site's atoms differ, the largest is given. An NQR line leaves out the hyperfine field of that order, which would split it.", "The remaining notes are on the crystal's structure and ground state.", "In our tests on UO₂, CeO₂ and CeF₃, the gap in r²SCAN+U was about 1 to 3 eV too narrow (against the measured gaps in Chen and Kaltsoyannis, J. Phys. Chem. C 126, 11426, 2022; Lukens et al., Chemical Science, 2023; and Itoh et al., Journal of Luminescence, 2009).", "r²SCAN+U can choose the wrong magnetic order, or give one to a crystal that really has none."], "caution": "The crystal's structure or ground state is in some doubt; see the notes after the results.", "values": {"sites": {"Ce": {"Vzz_1e21_V_per_m2": null}, "Br": {"Vzz_1e21_V_per_m2": 8.66, "asymmetry": 0.39, "isotope": "79Br", "quadrupole_coupling_size_MHz": 64.6, "highest_NQR_line_MHz": 33.1}, "Cl1": {"Vzz_1e21_V_per_m2": -9.1, "asymmetry": 0.22, "Vzz_axis": "at 87° to its shortest bond (to Ce)", "isotope": "35Cl", "quadrupole_coupling_size_MHz": 18.0, "highest_NQR_line_MHz": 9.06}, "Cl2": {"Vzz_1e21_V_per_m2": -4.08, "asymmetry": 0.26, "Vzz_axis": "along a", "isotope": "35Cl", "quadrupole_coupling_size_MHz": 8.05, "highest_NQR_line_MHz": 4.07}}}, "structure": {"cell": {"a": 11.225, "b": 4.473, "c": 8.153, "beta": 111.09}, "sites": [["Ce", "4i", 0.3435, 0, 0.7819], ["Br", "4i", 0.3488, 0, 0.1859], ["Cl", "2a", 0, 0, 0], ["Cl", "4i", 0.1307, 0, 0.4376]], "relaxed_in": "r²SCAN+U (U = 1 eV on Ce)", "starting_structure": "a calculated one from the Alexandria database"}, "ground_state": {"method": "r²SCAN+U", "program": "dft", "energy_above_hull_meV_per_atom": 0, "magnetic_order": "antiferromagnetic"}, "notes_on_the_results": {"notes": ["In 10²¹ V/m², Vzz comes out as +9.75 (asymmetry 0.66) at Ce. That isn't given as a value, since the f shell may be partly filled, and this calculation can't be relied on for which of its orbitals are filled.", "By Löwdin's projections, Cl1's p orbital along the axis of Vzz holds 1.92 electrons, and the two across it 1.76 each on average; Cl2's p orbital along the axis of Vzz holds 1.87 electrons, and the two across it 1.79 each on average. These counts move charge from anions to cations, so they compare only between sites with like neighbours, and to about 0.03 electron. In our tests an imbalance of under 0.2 electron followed the gradient poorly.", "The remaining notes are on the crystal's structure and ground state.", "The electrons with a U may settle in several states, and this is the lowest that a search found in this cell."]}, "run_times": {"this_property": ["r²SCAN+U single point with electric field gradients (14 atoms, 120 k-points, spin-polarised): 2.2 min on 16 vCPUs (Intel Xeon).", "r²SCAN+U single point (14 atoms, 120 k-points, spin-polarised): 87 s on 16 vCPUs (Intel Xeon).", "Together these used 59 vCPU-minutes."]}}